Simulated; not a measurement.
{"formula": "SrSbAs", "space_group": "P2_1/m", "property": "surface energy and work function", "of": {"face": "(0 0 1)", "terminations": ["half a plane of Sr, with As at 1.09 Å beneath it as cut", "half a plane of Sr, with Sb at 2.60 Å beneath it as cut"]}, "method": {"name": "r²SCAN+rVV10 on a slab", "program": "dft", "known_error": "In our r²SCAN tests, work functions were 0.2 eV too low on average and up to 0.7 (37 faces of 16 crystals), and five elements' mean surface energies within 21% of measurement; compounds' are untested."}, "notes": ["The surface stress is rough: in our test on one face of a metal, it went from 0.8 to 1.9 N/m with the mesh and the thickness.", "The cut leaves half of one plane on each side, and a face that ends in a whole plane can have very different values.", "The cut breaks 15.8 Sr–As (3.27 to 3.37 Å) and 10.5 Sr–Sb (3.42 to 3.54 Å) bonds per nm², for the two new faces together.", "The slab's two sides differ, so its energy and stress are their means, and any pair of numbers is in the order of the terminations.", "The slab is bare and stoichiometric. A learned potential (PET-OMat) chose its cut and starting positions, from which r²SCAN+rVV10 relaxed it, with its middle held. A reconstruction may have been missed, and no other thickness was tried.", "The values leave out spin–orbit coupling."], "caution": "Some of these results are doubtful; see the notes after them.", "structure": {"cell": {"a": 4.493, "b": 4.236, "c": 9.226, "beta": 102.56}, "sites": [["Sr", "2e", 0.0885, 0.25, 0.1992], ["Sb", "2e", 0.7122, 0.25, 0.4875], ["As", "2e", 0.4668, 0.25, 0.9217]], "relaxed_in": "r²SCAN+rVV10", "starting_structure": "a calculated one, made by putting other elements into a structure from the Materials Project or the Crystallography Open Database and relaxing it with the learned potential PET-OMat", "slab": {"atoms": 24, "thickness_A": 18.0, "surface_cell": {"a": 6.17, "b": 6.17, "gamma": 86.6}}}, "values": {"mean_surface_energy_J_per_m2": 0.95, "work_function_eV": [2.38, 1.96], "mean_tensile_surface_stress_averaged_over_directions_N_per_m": 0.2, "outer_atoms_move_out_from_slab_middle_A": [{"Sr": -0.33}, {"Sr": -0.41}]}, "ground_state": {"method": "r²SCAN+rVV10", "program": "dft", "energy_above_hull_meV_per_atom": 0, "magnetic_order": "none"}, "notes_on_the_results": {"notes": ["Those differ slightly, which adds to the error of any difference between the runs, and can by itself fail a check.", "The final run, on a finer mesh than the relaxation's, leaves forces of up to 0.11 eV/Å, so the moves are rough.", "Another cut of this face gives 0.91 J/m², as the mean of its two sides."]}, "run_times": {"this_property": ["The learned potential PET-OMat, first guess at the structure, which DFT may not use (6 atoms): 8 s on 4 vCPUs (AMD EPYC).", "The learned potential PET-OMat, screening and relaxations of candidate slabs, 3 runs (at most 112 atoms): from 24 s (1 face) to 2.3 min (15 faces) on 16 vCPUs, summing to 3.1 min.", "r²SCAN+rVV10 relaxation in a fixed cell, 3 runs (cell with vacuum): from 45 s (12 atoms, 81 k-points, 6 steps) to 70 s (24 atoms, 36 k-points, 5 steps) on 16 vCPUs (Intel Xeon), summing to 2.7 min.", "r²SCAN+rVV10 single point, 7 runs: from 9 s (6 atoms, 1,170 k-points) to 81 s (24 atoms, 78 k-points, cell with vacuum) on 16 vCPUs, summing to 4.0 min.", "r²SCAN+rVV10 relaxation in a fixed cell (24 atoms, 36 k-points, cell with vacuum, 4 steps): 9.1 min on 16 vCPUs (Intel Xeon).", "r²SCAN+rVV10 single point (24 atoms, 81 k-points, cell with vacuum): 3.6 min on 16 vCPUs (Intel Xeon).", "Together these used 6.0 vCPU-hours.", "These runs were for 4 cuts of its faces together."]}}